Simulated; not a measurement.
{"formula": "Sr2ScTiO6", "space_group": "C2/m", "property": "magnetocrystalline anisotropy and orbital moments", "method": {"name": "r²SCAN with spin–orbit coupling, by second variation with a local stand-in for r²SCAN's exchange–correlation kernel in the spins' response", "program": "dft", "known_error": "On 20 ferromagnetic metals in our tests, given their measured structures and orders, it had the measured easy direction for 15 and the anisotropy constant within a factor of two for 10, but another order can reverse its sign."}, "notes": ["These values belong to the calculated collinear order, which may well not be the real one, and another order would have others.", "The finest k-mesh has 2,688 points, with 80 empty bands and a smearing of 0.1 eV.", "An element's sites are numbered as they come in the structure.", "The remaining notes are on the crystal's structure and ground state.", "r²SCAN can give a metal moments that are too large, or that the real one lacks, and can choose the wrong order."], "caution": "The crystal's structure or ground state is in some doubt; see the notes after the results.", "values": {"anisotropy_constant_MJ_per_m3": null}, "structure": {"cell": {"a": 9.79, "b": 5.649, "c": 5.671, "beta": 125.34}, "sites": [["Sr", "4i", 0.2497, 0, 0.7479], ["Sc", "2a", 0, 0, 0], ["Ti", "2d", 0, 0.5, 0.5], ["O", "4i", 0.2579, 0, 0.2162], ["O", "8j", 0.0216, 0.2574, 0.2797]], "relaxed_in": "r²SCAN", "starting_structure": "a calculated one from the Alexandria database"}, "ground_state": {"method": "r²SCAN", "program": "dft", "energy_above_hull_meV_per_atom": 60, "magnetic_order": "ferromagnetic"}, "notes_on_the_results": {"notes": ["None of the figures below is given as a value, since it is an oxide or a halide that comes out as a metal, which is often false and then spoils the anisotropy.", "Spin–orbit coupling is added to the collinear state by second variation. In r²SCAN the spin moments within atomic spheres are Ti −0.04, O1 0.17, O2 0.17 μB. The net spin moment gives μ₀M = 0.09 T.", "The easiest direction comes out as [1 0 0.98]. Spins along [0.01 0 1] cost 0.0001 meV per magnetic atom more, and along b, the hardest, 0.0004. The barrier between the first two is K = 0.0008 MJ/m³, to within about 0.0018 from the k-points and their smearing.", "Orbital moments within atomic spheres, in second variation, with the spins along [1 0 0.98] and then along [0.01 0 1], and positive where parallel to the atom's spin: O1 0.003 and 0.001 μB.", "The remaining notes are on the crystal's structure and ground state.", "The crystal's carriers and moments are those of holes in its anions' p bands. A functional without exact exchange spreads such holes too far, and so can a hybrid on the same symmetric structure. A real crystal would probably trap them, on single anions or in bonds between two, and not be a magnetic metal."]}, "run_times": {"this_property": ["r²SCAN single point with force-theorem magnetic anisotropy, 2 runs (10 atoms, 336 k-points, spin-polarised): 36 s and 2.1 min (2,688-point k-mesh for the non-self-consistent bands) on 16 vCPUs (AMD EPYC).", "pymatgen, Ewald sums of magnetic dipoles: 1 s on 4 vCPUs (AMD EPYC).", "Together these used 44 vCPU-minutes."]}}